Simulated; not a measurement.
{"title": "The resistivity that dilute In adds to TiSi2", "method": "Plane-wave PAW DFT in our DFT code, at 570 eV with a Fermi–Dirac smearing of 0.1 eV. In a small cell of 96 sites, r²SCAN relaxed each defect from one or more shaken starts with no symmetry, and the lowest end was searched for lower electronic and magnetic states in each functional but LAK, which is run without spin, and only where r²SCAN finds no moment. A moment that gains under 0.01 eV is dropped. That form, and up to two within 0.2 eV of it, were then relaxed with their symmetry held in a large cell of 192 sites at the crystal's own lattice, which chose between them. The resistivity is that of a lone defect in the infinite metal, to all orders in the large cell's self-consistent potential (on 3×3×3 k-points), and is averaged over its equivalent sites and orientations. One at.% is one defect for each 100 of the crystal's atoms. PBEsol, RPBE and LAK take the same structure, scaled to their own volume of the crystal. It's the cold, dilute limit, with no phonons, clusters or Kondo effect, and with no spin–orbit coupling unless that is named.", "our tests": "In our r²SCAN tests on about ten symmetric defects in six good metals, a denser mesh or a smearing of 0.04 eV changed the resistivity by at most 2%, and a cell of half the size by at most 4% (or 5% for one very weak scatterer). On 28 impurities' places, about twice as many fresh starts of the same kinds found nothing lower by more than about 0.01 eV, but other kinds of start often did. The functionals' spread is no bound on the error. Where H, B, C, N, O, F, P, S, Cl or Ar stands for a host atom, it was also searched from farther off that site. That found a lower form or pair at about one site in five, as their records say. Other guests had that search only in a few roomy hosts. About 600 of the searched sites also had a wider search in VASP, which led to a still lower form or pair at about 4% of them, so some of the rest probably have one too.", "lab check": "This method passed its lab check on elemental metals. The main method differed from the measured residual resistivities of 67 solutes and vacancies, in 12 elemental metals, by 30% on average, where our limit for passing is 35%. The 6 vacancies were off by a factor of 1.6 on average (5 too high), and the 12 solutes in cobalt by a factor of 1.6 on average (11 too low). The worst was a magnetic solute, too low by a factor of 4.9 in r²SCAN, but within a quarter in three other functionals. The main method differed from 6 less certain values, among them Ru's only two, by a factor of 2.3 on average. We found no measurement for Rh, Ir or a compound.", "host": {"formula": "TiSi2", "structure": "C54", "space group": "Fddd (70)", "a, b and c in r²SCAN, Å": [4.779, 8.229, 8.523]}, "defects": [{"defect": "In on the Ti site", "the added resistivity in the dilute limit, in µΩ·cm per at.%, as a mean over directions": {"r²SCAN": 38.1, "PBEsol": 39.2, "RPBE": 38.0, "LAK": 36.9}, "the methods' range, as % of their mean": 6, "that resistivity along each axis, in r²SCAN": {"a": 38.6, "b": 37.0, "c": 38.8}, "that resistivity from the small cell, in r²SCAN": {"relaxed": 38.2, "with the host's atoms left on their sites": 25.2}, "the relaxed defect, in r²SCAN": {"nearest atoms' distances from it, Å (and those of their sites in the perfect crystal)": ["4 Si at 2.72 (2.55)", "4 Si at 2.94 (2.74)", "2 Si at 2.99 (2.78)", "4 Ti at 3.19 (3.19)"], "largest move of a host atom, Å": 0.21, "swelling of the crystal at a fixed number of sites, Å³, from the stress": 10.7, "Bader charge, e": 0.36, "host atoms' median Bader charges, e": {"Ti": 1.25, "Si": -0.62}}, "search": {"starts": 1}}, {"defect": "In on the Si site", "the added resistivity in the dilute limit, in µΩ·cm per at.%, as a mean over directions": {"r²SCAN": 5.94, "PBEsol": 5.79, "RPBE": 5.98, "LAK": 6.05}, "the methods' range, as % of their mean": 4, "that resistivity along each axis, in r²SCAN": {"a": 5.46, "b": 5.71, "c": 6.66}, "that resistivity from the small cell, in r²SCAN": {"relaxed": 5.77, "with the host's atoms left on their sites": 2.4}, "the relaxed defect, in r²SCAN": {"nearest atoms' distances from it, Å (and those of their sites in the perfect crystal)": ["2 Si at 2.65 (2.52)", "2 Ti at 2.66 (2.54)", "1 Si at 2.79 (2.69)", "2 Si at 2.81 (2.78)", "2 Ti at 2.82 (2.75)", "1 Ti at 2.85 (2.76)", "2 Si at 3.16 (3.18)", "2 Si at 3.17 (3.21)"], "largest move of a host atom, Å": 0.13, "swelling of the crystal at a fixed number of sites, Å³, from the stress": 11.4, "Bader charge, e": -0.11, "host atoms' median Bader charges, e": {"Ti": 1.25, "Si": -0.63}}, "search": {"starts": 1}}], "where it sits": {"about": "Each place's energy over the lowest one's, in eV, with any host atom that it replaces returned to the crystal. Vibrations are left out, and this doesn't say how much dissolves. The energies depend on the host's chemical potentials, and are given at the two outer bounds, where one of its own point defects costs nothing. A compound that forms a second phase first can stop an eV or more short of either. A functional is left out if those defects lack it, or if in it they would form by themselves. A place that is lowest at both bounds is lowest at any composition, and otherwise these don't settle it.", "at the bound that is rich in Ti": {"on the Ti site": {"r²SCAN": 3.34, "PBEsol": 3.33, "RPBE": 3.1}, "on the Si site": {"r²SCAN": 0.0, "PBEsol": 0.0, "RPBE": 0.0}}, "at the bound that is rich in Si": {"on the Ti site": {"r²SCAN": 0.0, "PBEsol": 0.0, "RPBE": 0.0}, "on the Si site": {"r²SCAN": 2.15, "PBEsol": 1.96, "RPBE": 1.95}}, "halfway between those": {"on the Ti site": {"r²SCAN": 0.6, "PBEsol": 0.68, "RPBE": 0.58}, "on the Si site": {"r²SCAN": 0.0, "PBEsol": 0.0, "RPBE": 0.0}}}, "series": ["The resistivity of In in place of an atom in conductors for wiring", "The resistivity of foreign atoms on the Ti site of TiSi2", "The resistivity of foreign atoms on the Si site of TiSi2"], "structures, in r²SCAN": {"crystal": {"primitive vectors, Å": [[2.3894, 4.1146, 0.0], [-2.3894, 4.1146, 0.0], [2.3894, 0.0, 4.2614]], "atoms, Å": ["Ti 1.1947 6.172 2.1307", "Ti 0 4.1146 0", "Si 1.1947 0.7206 2.1307", "Si 1.1947 3.394 2.1307", "Si 0 1.3367 0", "Si 0 6.8926 0"], "supercell, in primitive vectors": [[2, 0, 2], [-4, 2, 2], [2, -4, -2]]}, "In on the Ti site": {"place in the crystal, Å": [1.195, 6.172, 2.131], "nearest atoms, from there": ["In 0 0 0", "Si 1.265 -0.853 -2.253", "Si -1.265 0.853 -2.253", "Si 1.265 0.853 2.253", "Si -1.265 -0.853 2.253", "Si 2.552 -1.464 0.059", "Si 2.552 1.464 -0.059", "Si -2.552 -1.464 -0.059", "Si -2.552 1.464 0.059", "Si 0 2.986 0", "Si 0 -2.986 0", "Ti 1.174 2.063 -2.129", "Ti -1.174 -2.063 -2.129", "Ti 1.174 -2.063 2.129", "Ti -1.174 2.063 2.129", "Si -1.211 3.4 -2.129", "Si 1.211 3.4 2.129", "Si -1.211 -3.4 2.129", "Si 1.211 -3.4 -2.129", "Si -3.603 -0.692 -2.159", "Si -3.603 0.692 2.159", "Si 3.603 0.692 -2.159", "Si 3.603 -0.692 2.159", "Si -0.015 -1.321 -4.297", "Si 0.015 1.321 -4.297", "Si 0.015 -1.321 4.297", "Si -0.015 1.321 4.297"]}, "In on the Si site": {"place in the crystal, Å": [1.195, 0.721, 2.131], "nearest atoms, from there": ["In 0 -0.018 0", "Si -1.278 0.661 -2.223", "Si 1.278 0.661 2.223", "Ti -1.247 -0.755 2.231", "Ti 1.247 -0.755 -2.231", "Si 0 2.772 0", "Ti 2.45 1.376 0.011", "Ti -2.45 1.376 -0.011", "Si 2.413 -1.464 -0.026", "Si -2.413 -1.464 0.026", "Ti 0 -2.872 0", "Si -1.184 2.026 2.12", "Si 1.184 2.026 -2.12", "Si -1.182 -2.043 -2.116", "Si 1.182 -2.043 2.116", "Ti -1.204 3.403 -2.135", "Ti 1.204 3.403 2.135", "Si -3.594 0.607 2.139", "Si 3.594 0.607 -2.139", "Ti 3.593 -0.724 2.131", "Ti -3.593 -0.724 -2.131", "Si -1.206 -3.513 2.141", "Si 1.206 -3.513 -2.141", "Ti -0.005 1.34 4.281", "Ti 0.005 1.34 -4.281", "Si 0.011 -1.437 4.287", "Si -0.011 -1.437 -4.287"]}}, "run_times": ["r²SCAN relaxation of the perfect crystal in our DFT code (6 atoms): 26 s on 8 vCPUs (AMD EPYC).", "r²SCAN relaxations from several starts, without symmetry, in our DFT code, 2 runs (96 atoms): 332 to 382 s each on 16 vCPUs (AMD EPYC, AMD EPYC 9R45).", "r²SCAN search for lower electronic states in our DFT code, 2 runs (96 atoms): 546 to 548 s each on 16 vCPUs (Intel Xeon 6975P-C).", "PBEsol stresses of the perfect crystal, for its volume, in our DFT code (6 atoms): 46 s on 8 vCPUs (AMD EPYC).", "PBEsol search for lower electronic states in our DFT code, 2 runs (96 atoms): 267 to 352 s each on 16 vCPUs (Intel Xeon, Intel Xeon 6975P-C).", "RPBE stresses of the perfect crystal, for its volume, in our DFT code (6 atoms): 32 s on 8 vCPUs (AMD EPYC).", "RPBE search for lower electronic states in our DFT code, 2 runs (96 atoms): 262 to 465 s each on 16 vCPUs (AMD EPYC 9755, Intel Xeon 6975P-C).", "r²SCAN relaxation in our DFT code, 2 runs (192 atoms): 285 to 326 s each on 16 vCPUs (AMD EPYC, Intel Xeon 6975P-C).", "r²SCAN residual resistivity in our DFT code, 6 runs (96 to 192 atoms): 98 to 701 s each on 16 vCPUs (AMD EPYC, Intel Xeon 6975P-C).", "PBEsol residual resistivity in our DFT code, 2 runs (192 atoms): 519 to 660 s each on 16 vCPUs (AMD EPYC 9755, Intel Xeon Platinum 8488C).", "RPBE residual resistivity in our DFT code, 2 runs (192 atoms): 517 to 523 s each on 16 vCPUs (Intel Xeon 6975P-C, Intel Xeon Platinum 8488C).", "LAK stresses of the perfect crystal, for its volume, in our DFT code (6 atoms): 49 s on 8 vCPUs (AMD EPYC).", "LAK residual resistivity in our DFT code, 2 runs (192 atoms): 300 to 693 s each on 16 vCPUs (AMD EPYC, AMD EPYC 9755).", "r²SCAN single point on the perfect supercell in our DFT code, 2 runs (96 to 192 atoms): 23 to 41 s each on 16 vCPUs (AMD EPYC).", "PBEsol single point on the perfect supercell in our DFT code (192 atoms): 27 s on 16 vCPUs (AMD EPYC).", "RPBE single point on the perfect supercell in our DFT code (192 atoms): 26 s on 16 vCPUs (AMD EPYC).", "r²SCAN stresses of the perfect crystal, for its volume, in our DFT code (6 atoms): 47 s on 8 vCPUs (AMD EPYC)."]}